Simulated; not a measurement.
{"property": "formation energy and charge levels of a defect in a 2D semiconductor or insulator", "host": "monolayer SnSe₂ (1T)", "formula": "SnSe2", "defect": "Sn on a site of Se beside a vacancy on a site of Se across the layer", "symbol": "Sn_Se–v_Se(across)", "series": ["Atoms on a site of Se, beside a vacancy on a site of Se across the layer, in monolayer SnSe₂, with what is put in changing", "Monolayers with Sn on the site of an anion beside a vacancy on the site of an anion across the layer, with the host changing"], "method": "Plane-wave PAW DFT in our DFT code, on a free-standing monolayer that repeats only in its plane, with no symmetry and no vibrations. r²SCAN+rVV10 made 89 rough relaxations in a cell of 36 sites at one k-point, from different sites, remade bonds, random moves and net spins, and from the lowest neutral shapes among 120 relaxations in a learned potential. The search had no starts from the learned potential PET-MAD. In 3,051 other cases its starts gave a neutral form over 0.1 eV (4% of a typical gap) below the other first starts' in 1.0%, and such a form of another defect in 2.4%. That test covered only neutral states. r²SCAN+rVV10 relaxed the lowest few at each charge in the main cell of 108 sites at Γ, and HSE06, which has no dispersion here, relaxed the lowest few of those, and each charge's shape at the next. r²SCAN+rVV10 also tried HSE06's lowest. rev-vdW-DF2 relaxed only r²SCAN+rVV10's lowest, or failing that HSE06's. Each of these three functionals has its own lattice, which is held. Forces were brought under 0.025 eV/Å. The charges from −2 to +2 were tried. The screened hybrid is a single point on HSE06's structure. It is r²SCAN with a share of exact exchange that follows the sheet's calculated screening, from 10% at short range to 100% at long range. Spin–orbit coupling is only in the values that name it, which are single points with any moment along the normal. Each listed charge's lowest state in the main cell was tested by our DFT code's search for lower electronic states. A charged cell is corrected to a lone defect by our own form of the dielectric-slab correction (after Komsa and others, Phys. Rev. X 4, 031044), with r²SCAN+rVV10's static polarisabilities and the far atoms' potentials.", "lab_check_and_known_error": "This kind missed its lab check for levels, sites and ionisation energies, and passed it for the type of doping. The levels were measured by tunnelling in Mo and W dichalcogenides on substrates, while these sheets are free, and are themselves uncertain by 0.1 to 0.35 eV. With spin–orbit shifts added, HSE06's one-electron levels missed 21 measured depths by 0.30 eV on average (14% of the gap, against a mark of 10%), mostly by being shallower, and ordered 87% of clearly different pairs rightly. Its charge transition levels missed 12 by 0.29 eV (15%), the screened hybrid's by 0.27 (14%), and both ordered only 55% rightly. HSE06 had the measured type of doping in 24 of 26 cases, and the site, shape or spin in 10 of 14, some of them measured on thicker crystals, and two hosts' ionisation energies missed by 3% on average. Before doubtful measurements were set aside those were 25 of 29, 10 of 15 and, for three hosts, 6%. No formation energy was checked against a measurement. In r²SCAN+rVV10, and mostly in Mo and W dichalcogenides, a cell about twice as large moved formation energies and levels by 0.02 eV on average (under 1% of the mean energy or gap), though a shallow carrier's can move by 0.2. In that functional VASP repeated 49 formation energies to 0.02 eV on average (0.7% of their mean size), and 99 levels to under 0.01 eV (0.3% of the gap). In 59 cases from across this kind, a search with three times the starts found an HSE06 state that was over 0.1 eV lower (4% of a typical gap) at 10 of 195 charges, by up to 0.85 eV, though at none in a Mo or W dichalcogenide.", "definitions": "A defect counts as named while its guests stay near their sites and no other atom leaves its own by most of a bond. Other defects of the same atoms, such as swaps, weren't searched in full. Charge transition levels are thermodynamic, between the lowest shapes and spins found at each charge, and include the weakly screened energy of charging a sheet in vacuum. Of the band gaps, only the screened hybrid's and G₀W₀'s have that energy too, so a level just beyond another method's edge (a negative depth) can be inside a free sheet's gap. The screened hybrid's depths can be a few tenths of an eV too large, as its gap is mostly wider than G₀W₀'s and lacks spin–orbit coupling. A substrate or a dielectric would narrow the gap, and make donors and acceptors shallower. A carrier spreads over the cell if its mean weight on the outer half of the atoms is over 60% of that on all. A charge that is only such a carrier isn't counted, and a method that doesn't hold a charge has no value for its levels. A defect that is positive at mid-gap acts as a donor, and one that is negative as an acceptor, while a neutral one may still be a deep trap. There two charges are given where a level lies within 0.1 eV, and a neutral defect's spread carrier counts as given up. The screening length is 2π times the in-plane polarisability. One-electron levels are Kohn–Sham eigenvalues above that method's valence band, aligned by the far atoms with no charge correction. They're among the ten bands on either side of the last filled one, less those that spread over the cell. Without spin or spin–orbit coupling each holds two electrons. HSE06's solid reservoirs have r²SCAN+rVV10's cells, which are scaled to its own minimum unless they hold layers, chains or molecules. In a limit that is rich in one of the host's elements, the monolayer sets the other's, and no further compound is considered. A method in which the monolayer is unstable against its elements has no such limits. Heights count from the bent sheet, and nearest atoms are in Å from the defect's middle, with z along the normal. Moments are Hirshfeld's. A small v is a vacancy.", "notes": ["Sn_Se–v_Se(across)(+2) is counted, in r²SCAN+rVV10 and the runs that start from it, with another shape. There: One Sn lies 0.06 Å outwards and 1.32 Å sideways from a site of Se, with 3 Se at 2.70, 2.77 and 2.80 Å. From it, that site's other neighbours are 2 Sn at 3.66 and 3.68 Å. One Sn lies 0.06 Å outwards and 1.32 Å sideways from a site of Se, with 3 Se at 2.70, 2.77 and 2.80 Å. From it, that site's other neighbours are 2 Sn at 3.66 and 3.68 Å. A site of Sn is empty, and around it Se–Se is 3.72 (×2), 3.76 (×2) and 4.37 Å, against 3.82 and 3.85 Å in the perfect sheet. The sheet bends by 0.3 Å across the cell.", "At the charge -1, r²SCAN+rVV10 didn't hold a further electron at the defect.", "At the charge -2, r²SCAN+rVV10 didn't hold a further electron at the defect."], "host_values": {"lattice_constants_Å": {"HSE06": [3.823], "r²SCAN+rVV10": [3.815], "rev-vdW-DF2": [3.848]}, "bonds_in_HSE06_Å": {"Sn–Se": [2.7]}, "band_gap_eV": {"HSE06": 1.52, "screened hybrid": 2.36, "r²SCAN+rVV10": 1.1, "rev-vdW-DF2": 0.71, "r²SCAN+rVV10 with spin–orbit coupling": 1.08, "G₀W₀ from r²SCAN, on HSE06's structure": 2.19}, "valence_band_from_the_vacuum_eV": {"HSE06": -6.58, "screened hybrid": -7.05, "r²SCAN+rVV10": -6.34, "rev-vdW-DF2": -6.17, "r²SCAN+rVV10 with spin–orbit coupling": -6.29}, "static_screening_length_in_r²SCAN+rVV10_Å": 57.8, "carriers_trapped_by_the_perfect_sheet": {"about": "In the same cells and methods, the sheet with no defect was searched for a pair of holes or of electrons that traps itself, from joined atoms and broken bonds, and in HSE06 for a single carrier, from a few distortions. A positive depth means that they are lower trapped than in the band, and a negative one that the state is metastable. No barrier to trapping was calculated, and none of this was checked against a measurement.", "states": [{"carriers": "two holes", "structure_in_HSE06": "Of the host's atoms, these have drawn together: Se–Se from 3.82 to 2.39 Å. Of the host's atoms, these have drawn apart: Se–Sn from 2.70 to 3.85 Å (×2). The sheet bends by 0.2 Å across the cell.", "transition": "(+2/0)", "above_the_valence_band_eV": {"HSE06": -0.08, "screened hybrid": 0.24, "r²SCAN+rVV10": -0.44}}]}, "formation_energy_eV_per_formula_unit": {"HSE06": -1.22, "r²SCAN+rVV10": -1.11, "rev-vdW-DF2": -0.81}}, "formation_energy_when_neutral_eV": {"caution": "Some of these results are doubtful; see the notes after them.", "from α-Sn and solid Se (P3_121)": {"HSE06": 1.52, "r²SCAN+rVV10": 1.84, "rev-vdW-DF2": 0.74}, "Sn-rich": {"HSE06": 0.31, "r²SCAN+rVV10": 0.72, "rev-vdW-DF2": -0.07}, "Se-rich": {"HSE06": 2.74, "r²SCAN+rVV10": 2.95, "rev-vdW-DF2": 1.55}, "notes_on_the_results": {"caution": ["The defect overlaps its images, so this value depends on the cell's size. In r²SCAN+rVV10 it moves by +0.13 eV from Γ to the zone's boundary."]}}, "energy_to_part_it_into_its_two_neutral_defects_eV": {"HSE06": 1.1, "r²SCAN+rVV10": 1.11, "rev-vdW-DF2": 0.81}, "charge_with_the_Fermi_level_at_mid_gap": {"HSE06": "0", "screened hybrid": "0", "r²SCAN+rVV10": "0", "rev-vdW-DF2": "0"}, "charges_stable_within_the_gap": {"HSE06": [2, 1, 0], "screened hybrid": [2, 1, 0]}, "charge_transition_levels": [{"transition": "(+2/+1)", "caution": "Some of these results are doubtful; see the notes after them.", "from_the_vacuum_eV": {"HSE06": -6.17, "screened hybrid": -6.38, "r²SCAN+rVV10": -6.35, "rev-vdW-DF2": -6.31, "r²SCAN+rVV10 with spin–orbit coupling": -6.36}, "above_the_valence_band_eV": {"HSE06": 0.41, "screened hybrid": 0.66, "r²SCAN+rVV10": -0.02, "rev-vdW-DF2": -0.14, "r²SCAN+rVV10 with spin–orbit coupling": -0.06}, "below_the_conduction_band_eV": {"HSE06": 1.11, "screened hybrid": 1.7, "r²SCAN+rVV10": 1.12, "rev-vdW-DF2": 0.85, "r²SCAN+rVV10 with spin–orbit coupling": 1.14}, "notes_on_the_results": {"caution": ["At the charge +2, r²SCAN+rVV10 has another shape or spin than HSE06, and rev-vdW-DF2 starts from that."]}}, {"transition": "(+1/0)", "from_the_vacuum_eV": {"HSE06": -5.96, "screened hybrid": -5.99, "r²SCAN+rVV10": -5.89, "rev-vdW-DF2": -6.01, "r²SCAN+rVV10 with spin–orbit coupling": -5.88}, "above_the_valence_band_eV": {"HSE06": 0.61, "screened hybrid": 1.06, "r²SCAN+rVV10": 0.45, "rev-vdW-DF2": 0.16, "r²SCAN+rVV10 with spin–orbit coupling": 0.42}, "below_the_conduction_band_eV": {"HSE06": 0.91, "screened hybrid": 1.3, "r²SCAN+rVV10": 0.66, "rev-vdW-DF2": 0.55, "r²SCAN+rVV10 with spin–orbit coupling": 0.66}}], "agreement_of_the_methods": "HSE06, r²SCAN+rVV10 and rev-vdW-DF2 agree on the sign of the formation energy from the elements, and span 1.10 eV, or 60% of the largest. HSE06, screened hybrid, r²SCAN+rVV10 and rev-vdW-DF2 agree on its charge at mid-gap. From the vacuum, the 4 functionals' (+2/+1) levels span 0.21 eV, or 14% of HSE06's gap. From the vacuum, the 4 functionals' (+1/0) levels span 0.12 eV, or 8% of HSE06's gap.", "states": [{"charge": 2, "method": "HSE06", "net_spin_μB": 0, "structure": "One Sn lies 0.10 Å outwards and 1.25 Å sideways from a site of Se, with 3 Se at 2.71, 2.76 and 2.89 Å. From it, that site's other neighbours are 2 Sn at 3.76 and 3.83 Å. One Sn lies 0.10 Å outwards and 1.25 Å sideways from a site of Se, with 3 Se at 2.71, 2.76 and 2.89 Å. From it, that site's other neighbours are 2 Sn at 3.76 and 3.83 Å. A site of Sn is empty, and around it Se–Se is 3.77 (×4) and 4.33 Å, against 3.83 Å in the perfect sheet. Of the host's atoms, these have drawn apart: Se–Sn from 2.70 to 3.34 Å (×2) and Se–Sn from 2.70 to 3.51 Å (×2). The sheet bends by 0.4 Å across the cell.", "Bader_charges_e": ["Sn +0.94", "Sn +0.94"], "one_electron_levels_in_the_gap_eV": {"HSE06": ["0.14: filled, 78% on Se, 22% on Sn"], "r²SCAN+rVV10 with spin–orbit coupling": ["0.24 (×2): filled"]}, "charge_correction_eV": 2.28, "nearest_atoms": ["Sn 1.13 -0.23 -1.63", "Sn -0.77 0.86 1.63", "Se -1.12 1.47 -1.03", "Se 1.84 -0.24 1.04", "Se 2.50 2.09 -1.85", "Se 0.56 3.21 1.85", "Sn -1.42 -2.46 0.00", "Se 4.25 -1.32 -1.52", "Se -3.27 3.02 1.52", "Sn -3.54 0.58 -0.98", "Sn 2.28 -2.78 0.99", "Se 2.30 -4.31 -1.09", "Se -4.89 -0.16 1.09", "Sn 2.39 4.14 0.00", "Sn 4.55 0.99 -0.47", "Sn -1.41 4.43 0.47", "Se -1.34 -4.71 -1.44", "Se -3.41 -3.51 1.44", "Se -3.43 -1.68 -2.10", "Se 0.26 -3.81 2.11"], "next_states_found": [{"higher_by_eV": {"HSE06": 0.13}, "net_spin_μB": 0, "structure": "One Sn lies 0.51 Å beyond the sheet's outer plane of atoms, with 2 Se at 2.76 Å and 2 Sn at 3.08 Å. A site of Se is empty, and around it Sn–Sn is 3.98 and 4.01 (×2) Å, against 3.82 Å in the perfect sheet. A site of Se is empty, and around it Sn–Sn is 3.98 and 4.50 (×2) Å, against 3.82 Å in the perfect sheet. The two sites are 3.82 Å apart. Of the host's atoms, these have drawn apart: Se–Sn from 2.70 to 3.46 Å (×2). The sheet bends by 0.5 Å across the cell."}, {"higher_by_eV": {"HSE06": 0.35}, "net_spin_μB": 0, "structure": "One Sn lies 0.78 Å beyond the sheet's outer plane of atoms, with 2 Se at 2.72 Å and 1 Sn at 2.88 Å. A site of Se is empty, and around it Sn–Sn is 3.63 and 3.73 (×2) Å, against 3.82 Å in the perfect sheet. A site of Se is empty, and around it Sn–Sn is 3.63 and 4.12 (×2) Å, against 3.82 Å in the perfect sheet. The two sites are 3.82 Å apart. Of the host's atoms, these have drawn apart: Se–Sn from 2.70 to 3.45 Å (×2). The sheet bends by 0.1 Å across the cell."}]}, {"charge": 1, "method": "HSE06", "net_spin_μB": 1, "structure": "One Sn lies 0.65 Å beyond the sheet's outer plane of atoms, with 2 Se at 2.71 Å and 1 Sn at 2.87 Å. A site of Se is empty, and around it Sn–Sn is 3.72 and 3.74 (×2) Å, against 3.82 Å in the perfect sheet. A site of Se is empty, and around it Sn–Sn is 3.72 and 4.12 (×2) Å, against 3.82 Å in the perfect sheet. The two sites are 3.82 Å apart. Of the host's atoms, these have drawn apart: Se–Sn from 2.70 to 3.52 Å (×2). The sheet bends by 0.3 Å across the cell.", "largest_moments_μB": ["Sn 0.15", "Sn 0.14", "Se 0.12", "Se 0.12", "Se 0.11", "Se 0.11"], "Bader_charges_e": ["Sn +0.71"], "one_electron_levels_in_the_gap_eV": {"HSE06": ["0.04: up, filled, 62% on Se, 38% on Sn", "0.58: up, filled, 66% on Se, 34% on Sn", "0.06: down, filled, 62% on Se, 38% on Sn", "0.14: down, filled, 76% on Se, 24% on Sn", "1.15: down, empty, 65% on Se, 35% on Sn"], "r²SCAN+rVV10 with spin–orbit coupling": ["0.05: filled", "0.49: filled", "0.80: empty"]}, "charge_correction_eV": 0.58, "nearest_atoms": ["Sn -1.67 0.96 2.05", "Sn -0.10 -2.09 -0.24", "Sn 1.76 1.13 -0.23", "Se -4.17 -0.03 1.66", "Se -2.06 3.62 1.67", "Sn -1.94 1.12 -0.81", "Sn 3.96 -2.29 0.43", "Se -1.95 -3.09 1.41", "Se 1.71 3.24 1.42", "Se 5.55 -1.13 -1.41", "Se 3.76 -4.24 -1.41", "Se 3.75 2.21 -1.63", "Se -0.04 -4.35 -1.65", "Se 1.80 -3.20 1.59", "Se 3.68 0.05 1.60", "Se -0.10 2.50 -1.97", "Se -2.22 -1.16 -1.97"], "next_states_found": [{"higher_by_eV": {"HSE06": 0.17}, "net_spin_μB": 1, "structure": "One Sn lies 0.08 Å outwards and 1.32 Å sideways from a site of Se, with 3 Se at 2.68, 2.79 and 2.83 Å. From it, that site's other neighbours are 2 Sn at 3.68 and 3.71 Å. One Sn lies 0.08 Å outwards and 1.32 Å sideways from a site of Se, with 3 Se at 2.67, 2.79 and 2.83 Å. From it, that site's other neighbours are 2 Sn at 3.68 and 3.71 Å. A site of Sn is empty, and around it Se–Se is 3.73 (×2), 3.77 (×2) and 4.38 Å, against 3.83 Å in the perfect sheet. The sheet bends by 0.3 Å across the cell."}, {"higher_by_eV": {"HSE06": 0.17}, "net_spin_μB": 1, "structure": "One Sn lies 0.08 Å outwards and 1.25 Å sideways from a site of Se, with 3 Se at 2.68, 2.75 and 2.98 Å. From it, that site's other neighbours are 2 Sn at 3.76 Å. One Sn lies 0.08 Å outwards and 1.25 Å sideways from a site of Se, with 3 Se at 2.68, 2.75 and 2.97 Å. From it, that site's other neighbours are 2 Sn at 3.76 Å. A site of Sn is empty, and around it Se–Se is 3.76 (×4) and 4.34 Å, against 3.83 Å in the perfect sheet. Of the host's atoms, these have drawn apart: Se–Sn from 2.70 to 3.28 Å (×2), Se–Sn from 2.70 to 3.50 Å and Se–Sn from 2.70 to 3.53 Å. The sheet bends by 0.5 Å across the cell."}]}, {"charge": 0, "method": "HSE06", "net_spin_μB": 0, "structure": "One Sn lies 0.52 Å beyond the sheet's outer plane of atoms, with 2 Se at 2.71 Å and 1 Sn at 2.86 Å. A site of Se is empty, and around it Sn–Sn is 3.74 and 3.76 (×2) Å, against 3.82 Å in the perfect sheet. A site of Se is empty, and around it Sn–Sn is 3.74 and 4.12 (×2) Å, against 3.82 Å in the perfect sheet. The two sites are 3.83 Å apart. Of the host's atoms, these have drawn apart: Se–Sn from 2.70 to 3.58 Å (×2). The sheet bends by 0.4 Å across the cell.", "Bader_charges_e": ["Sn +0.67"], "one_electron_levels_in_the_gap_eV": {"HSE06": ["0.04: filled, 84% on Se, 16% on Sn", "0.13: filled, 58% on Se, 42% on Sn", "0.64: filled, 67% on Se, 33% on Sn"], "r²SCAN+rVV10 with spin–orbit coupling": ["0.03 (×2): filled", "0.06 (×2): filled", "0.57 (×2): filled"]}, "nearest_atoms": ["Sn -1.64 0.94 1.85", "Sn -0.11 -2.09 -0.27", "Sn 1.75 1.15 -0.21", "Se -4.15 -0.03 1.57", "Se -2.05 3.61 1.58", "Sn -1.93 1.12 -1.00", "Sn 3.92 -2.26 0.56", "Se -2.02 -3.13 1.35", "Se 5.51 -1.12 -1.32", "Se 3.73 -4.21 -1.33", "Se 1.70 3.34 1.39", "Se 3.79 2.25 -1.60", "Se 1.78 -3.25 1.68", "Se 3.72 0.08 1.71", "Se -0.05 -4.43 -1.63", "Se -0.14 2.59 -2.10", "Se -2.32 -1.16 -2.12"], "next_states_found": [{"higher_by_eV": {"HSE06": 0.62}, "net_spin_μB": 2, "structure": "One Sn lies 0.63 Å beyond the sheet's outer plane of atoms, with 2 Se at 2.70 Å and 1 Sn at 2.87 Å. A site of Se is empty, and around it Sn–Sn is 3.70 and 3.74 (×2) Å, against 3.82 Å in the perfect sheet. A site of Se is empty, and around it Sn–Sn is 3.70 and 4.12 (×2) Å, against 3.82 Å in the perfect sheet. The two sites are 3.82 Å apart. Of the host's atoms, these have drawn apart: Se–Sn from 2.70 to 3.53 Å (×2). The sheet bends by 0.3 Å across the cell."}]}], "lowest_neutral_shapes_of_the_search": [{"method": "r²SCAN+rVV10, roughly, in the small cell", "above_the_lowest_eV": 0.0, "net_spin_μB": 0, "structure": "One Sn lies 0.48 Å beyond the sheet's outer plane of atoms, in a hollow, with 2 Se at 2.71 Å and 1 Sn at 2.85 Å. A site of Se is empty, and around it Sn–Sn is 3.68 and 3.70 (×2) Å, against 3.82 Å in the perfect sheet. A site of Se is empty, and around it Sn–Sn is 3.68 and 4.05 (×2) Å, against 3.82 Å in the perfect sheet. The two sites are 3.85 Å apart. Of the host's atoms, these have drawn apart: Se–Sn from 2.71 to 3.60 Å (×2). The sheet bends by 0.2 Å across the cell."}, {"method": "r²SCAN+rVV10, roughly, in the small cell", "above_the_lowest_eV": 0.56, "net_spin_μB": 0, "structure": "One Sn lies 1.20 Å sideways from a site of Se, with 2 Se at 2.92 Å and 2 Sn at 2.96 Å. From it, that site's other neighbours are 1 Sn at 3.58 Å. A site of Se is empty, and around it Sn–Sn is 4.07 and 4.57 (×2) Å, against 3.82 Å in the perfect sheet. The two sites are 3.85 Å apart. Of the host's atoms, these have drawn apart: Se–Sn from 2.71 to 3.52 Å (×2). The sheet bends by 0.2 Å across the cell."}, {"method": "r²SCAN+rVV10, roughly, in the small cell", "above_the_lowest_eV": 0.71, "net_spin_μB": 0, "structure": "One Sn lies 1.51 Å from the sheet's middle plane, in a hollow, with 3 Se at 2.68 (×2) and 2.84 Å. One Sn lies 0.09 Å inwards and 1.38 Å sideways from a site of Se, with 3 Se at 2.79 and 2.85 (×2) Å and 1 Sn at 2.96 Å. From it, that site's other neighbours are 1 Sn at 3.87 Å. A site of Se is empty, and around it Sn–Sn is 4.07 Å, against 3.82 Å in the perfect sheet. A site of Sn is empty, and around it Se–Se is 3.73 (×2), 3.78, 3.86 and 4.33 Å, against 3.82 and 3.85 Å in the perfect sheet. Of the host's atoms, these have drawn apart: Se–Sn from 2.71 to 3.34 Å. The sheet bends by 0.2 Å across the cell."}, {"method": "r²SCAN+rVV10, roughly, in the small cell", "above_the_lowest_eV": 0.73, "net_spin_μB": 0, "structure": "One Sn lies 0.77 Å beyond the sheet's outer plane of atoms, with 2 Se at 2.60 and 2.81 Å and 1 Sn at 2.96 Å. A site of Se is empty, and around it Sn–Sn is 3.92, 3.97 and 4.29 Å, against 3.82 Å in the perfect sheet. A site of Se is empty, and around it Sn–Sn is 3.47, 3.74 and 3.92 Å, against 3.82 Å in the perfect sheet. The two sites are 3.85 Å apart. Of the host's atoms, these have drawn apart: Se–Sn from 2.71 to 3.61 Å. The sheet bends by 0.3 Å across the cell."}], "run_times": ["r²SCAN+rVV10 single point in our DFT code (36 atoms): 18 s on 4 vCPUs (AMD EPYC).", "r²SCAN+rVV10 rough relaxations of the search, up to eight in turn, in our DFT code, 14 runs (35 atoms): 129 to 1,295 s each on 4 vCPUs (AMD EPYC 9755).", "relaxations with a learned potential, and not DFT (35 atoms): 4 s on one shared H100.", "r²SCAN+rVV10 single point in our DFT code, 5 runs (107 to 108 atoms): 45 to 275 s each on 16 vCPUs (AMD EPYC, AMD EPYC 9755).", "r²SCAN+rVV10 relaxation in our DFT code, 12 runs (107 atoms): 270 to 1,065 s each on 16 vCPUs (AMD EPYC 9755).", "HSE06 single point in our DFT code (108 atoms): 14 s on one H200.", "HSE06 relaxation in our DFT code, 10 runs (107 atoms): 13 to 29 s each on one H100.", "HSE06 search for a lower electronic state in our DFT code, 3 runs (107 atoms): 36 to 55 s each on one H100.", "r²SCAN+rVV10 search for a lower electronic state in our DFT code, 4 runs (107 atoms): 323 to 603 s each on 16 vCPUs (AMD EPYC 9755).", "screened hybrid single point in our DFT code (108 atoms): 36 s on one H200.", "screened hybrid single point with a search for a lower electronic state in our DFT code, 3 runs (107 atoms): 49 to 102 s each on one H100.", "rev-vdW-DF2 single point in our DFT code (108 atoms): 47 s on 16 vCPUs (AMD EPYC).", "rev-vdW-DF2 relaxation with a search for a lower electronic state in our DFT code, 3 runs (107 atoms): 148 to 472 s each on 16 vCPUs (AMD EPYC 9755).", "r²SCAN+rVV10 spin–orbit single point in our DFT code (108 atoms): 14 s on one H200.", "r²SCAN+rVV10 spin–orbit single point with a search for a lower electronic state in our DFT code, 3 runs (107 atoms): 14 to 37 s each on one H100."]}